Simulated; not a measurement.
{"formula": "Hf2ZrCo", "space_group": "Pnma", "property": "magnetic ground state among collinear orders", "method": {"name": "r²SCAN", "program": "dft", "known_error": "On metals of V to Ni other than oxides and halides in our tests, it told rightly whether a magnet has a net moment or is an antiferromagnet in 82 of 96, made strong magnets' net moments 14% too large on average, and gave moments to 13 of 22 that have no magnetic order. Its competing phases and elements may have used any of our builds. Put on one zero, their energies agreed within 0.13 meV per atom in nine of ten, but about one magnetic run in fifty ended in another state."}, "notes": ["The values leave out spin–orbit coupling.", "r²SCAN puts the magnetic metals Cr, Fe and Co too low in energy beside many of their compounds, so one that has been made can seem unstable, most of all where that element is among its competing phases."], "values": {"magnetic_order": "none", "kind_of_order_is_decided_in_this_method": true, "net_moment_μB_per_formula_unit": 0.0}, "structure": {"cell": {"a": 6.128, "b": 8.957, "c": 5.716}, "sites": [["Hf", "8d", 0.183, 0.0624, 0.1673], ["Zr", "4c", 0.0326, 0.25, 0.6529], ["Co", "4c", 0.3853, 0.25, 0.4227]], "relaxed_in": "r²SCAN", "starting_structure": "a calculated one from the Alexandria database"}, "ground_state": {"method": "r²SCAN", "program": "dft", "energy_above_hull_meV_per_atom": 78}, "notes_on_the_results": {"notes": ["Another structure of this formula, one from Alexandria in space group Cmcm, lies 7 meV per atom below the crystal.", "No lower state came from starting with parallel or opposed spins."]}}